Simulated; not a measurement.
{"formula": "CsCaSb", "space_group": "P4/nmm", "property": "effective masses", "method": {"name": "r²SCAN+rVV10 without spin–orbit coupling or phonons, as the bare bands' conductivity masses, averaged over each edge's carriers at 300 K", "program": "The DFT code and BoltzTraP2 26.3.1", "known_error": "We have no test on bands as narrow as its holes', whose masses depend strongly on the functional, and whose real carriers often hop as small polarons, while in our tests the electrons' masses of 12 semiconductors were 8% off HSE06's."}, "notes": ["A carrier's mass is the harmonic mean over directions.", "The distance to the next band is the least at one k-point, among the states within 0.1 eV of the edge.", "Spin–orbit coupling on its heavy atoms can change the masses markedly.", "Coordinates of k are in the reciprocal axes of the conventional cell.", "The remaining notes are on the crystal's structure and ground state.", "The gap in r²SCAN+rVV10 is typically 20 to 30% too narrow, by our tests."], "values": {"electron_mass_mₑ": 0.51, "electron_masses_by_direction_mₑ": {"in the ab plane": 0.42, "along c": 0.92}, "electron_density_of_states_mass_mₑ": 0.54, "effective_density_of_conduction_states_at_300_K_per_cm3": 9.8e+18, "conduction_bottom_at": "Γ", "distance_to_the_next_conduction_band_eV": 0.15, "hole_mass_mₑ": 3.3, "hole_masses_by_direction_mₑ": {"in the ab plane": 3.0, "along c": 3.9}, "hole_density_of_states_mass_mₑ": 8.9, "effective_density_of_valence_states_at_300_K_per_cm3": 6.6e+20, "valence_top_at": "near k = (0.24, 0.24, 0)", "distance_to_the_next_valence_band_eV": 0.0}, "structure": {"origin_choice": 2, "cell": {"a": 5.408, "c": 8.736}, "sites": [["Cs", "2c", 0.25, 0.25, 0.3666], ["Ca", "2a", 0.75, 0.25, 0], ["Sb", "2c", 0.25, 0.25, 0.8128]], "relaxed_in": "r²SCAN+rVV10", "starting_structure": "a calculated one, made by putting other elements into a structure from the Materials Project or the Crystallography Open Database and relaxing it with the learned potential PET-OMat"}, "ground_state": {"method": "r²SCAN+rVV10", "program": "dft", "energy_above_hull_meV_per_atom": 0, "magnetic_order": "none"}, "run_times": {"this_property": ["r²SCAN+rVV10 single point with band energies, 2 runs (6 atoms, 36 k-points): 4 s (bands at 1 k-point) and 14 s (bands at 30 k-points) on 4 vCPUs (Intel Xeon).", "r²SCAN+rVV10 single point with band energies, 5 runs (6 atoms, 36 k-points): from 3 s (bands at 247 k-points) to 7 s (bands at 170 k-points) on 16 vCPUs, summing to 26 s.", "BoltzTraP2, band interpolation and Boltzmann transport (6 atoms, 7 bands, 660 irreducible k-points): 17 s on 4 vCPUs (Intel Xeon).", "Together these used 9.3 vCPU-minutes."]}}